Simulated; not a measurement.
{"formula": "NiPS3", "space_group": "C2/m", "property": "lattice thermal conductivity", "of": {"temperature_K": 600}, "method": {"name": "the phonons' Boltzmann equation with three-phonon, four-phonon and isotope scattering but none by spins, and wave-like tunnelling between branches, on forces from r²SCAN+rVV10", "program": "The DFT code, phono3py 4.13 and FourPhonon 1.3, with our own scripts for the force constants", "known_error": "In our test of r²SCAN+rVV10 near 300 K on 14 crystals of layers or chains, and none of molecules, it was typically a factor of 1.4 from the measured value, and mostly too high. None of those was a metal or a magnet, or held hydrogen."}, "notes": ["The crystal is taken as perfectly ordered, and any mixing of its elements on one kind of site, as in a solid solution, would usually lower the conductivity, and greatly if their masses differ widely.", "The conductivity is a mean over directions, for the perfect lattice as it is at 0 K, whether or not that survives to this temperature.", "The force constants were fitted to the forces in 70 randomly displaced supercells, with Born charges found by perturbation theory with PBEsol+U, on the crystal as relaxed in that, with a U of 6.2 eV on Ni.", "Across weak bonds the value is the least sure: in three layered crystals, other random supercells moved it by 11 to 24%, and the ratio of the best direction to the worst by up to 37%.", "The forces are those of the antiferromagnetic state that was calculated, at 0 K. Heat that the spins carry is left out, and so is their scattering of phonons. That scattering would lower the lattice's part, above all where the spins are disordered. In our test at 300 K, MnF₂, MnO and MnTe, and NiO and Fe₂O₃ with a U, came out at 0.7 to 1.4 times their measured conductivities, but Cr₂O₃ at 3.4 times.", "The strongest bonds set the cubic forces' share, which says little of a loosely held atom.", "The carriers' medians are weighted by the heat that each mode carries, and that of the free path needn't be the product of the other two. These medians follow whichever modes still carry the heat, so more scattering can raise them.", "The carriers' speed along a direction is only its part that way, and the figures that name no direction are of the mean.", "Branches are counted from the lowest at each wavevector.", "The phonons' mesh has 990 wavevectors, and a listed mode's share of the heat is that of all its equivalent wavevectors together. The modes nearest Γ also stand for the longer waves that the mesh misses, so their shares, and those of the lowest frequencies, depend on the mesh.", "Tunnelling between branches is in the conductivity, and is left out of the shares of the heat and of the medians.", "The grains' walls are taken to scatter every phonon. The values by axis within one grain have the bulk crystal's tunnelling.", "An element's sites are numbered in the order in which the structure lists them.", "The heat capacity and the diffusivity too are the vibrations' alone.", "Wavevectors q are in the reciprocal axes of the conventional cell.", "The remaining notes are on the crystal's structure and ground state.", "Without a U, the gap in r²SCAN+rVV10 of a compound with moments on an open d shell can be several times too narrow.", "r²SCAN+rVV10 can choose the wrong magnetic order, or give one to a crystal that really has none."], "structure": {"cell": {"a": 5.806, "b": 10.053, "c": 6.628, "beta": 106.88}, "sites": [["Ni", "4g", 0, 0.1666, 0], ["P", "4i", 0.4424, 0, 0.8295], ["S", "4i", 0.2384, 0, 0.241], ["S", "8j", 0.2516, 0.3287, 0.2403]], "relaxed_in": "r²SCAN+rVV10", "starting_structure": "a calculated one from the Materials Project"}, "values": {"conductivity_W_per_m_K": 4.5, "conductivity_by_axis_W_per_m_K": {"a": 6.4, "b": 5.8, "c": 1.6}, "principal_conductivities_W_per_m_K": [1.1, 5.8, 6.4], "isotopically_pure_conductivity_W_per_m_K": 4.5, "conductivity_in_100_nm_grains_W_per_m_K": 3.2, "conductivity_by_axis_within_one_100_nm_grain_W_per_m_K": {"a": 4.6, "b": 4.4, "c": 1.0}, "frequency_below_which_heat_is_carried_in_100_nm_grains_cm-1": {"50%": 69, "90%": 128}, "percent_of_heat_by_the_lowest_three_branches_in_100_nm_grains": 85, "lattice_thermal_diffusivity_mm2_per_s": 2.1, "isochoric_heat_capacity_MJ_per_m3_K": 2.14, "heat_carriers": {"median_free_path_nm": 28, "median_speed_km_per_s": 3.6, "median_lifetime_ps": 7.6, "percent_of_heat_capacity_that_carries_half_the_heat": 1.1}, "heat_carriers_along_the_best_direction": {"median_speed_km_per_s": 3.3, "median_lifetime_ps": 7.0, "percent_of_heat_capacity_that_carries_half_the_heat": 0.64}, "heat_carriers_along_the_worst_direction": {"median_speed_km_per_s": 2.0, "median_lifetime_ps": 23, "percent_of_heat_capacity_that_carries_half_the_heat": 0.09}, "frequency_below_which_heat_is_carried_cm-1": {"50%": 58, "90%": 122}, "percent_of_heat_by_frequency_cm-1": {"0 to 40": 26, "40 to 60": 27, "60 to 80": 14, "80 to 100": 15, "100 to 120": 8, "120 to 140": 5, "140 to 160": 2, "over 160": 4}, "percent_of_heat_by_branch": {"1": 23, "2": 28, "3": 37, "4": 4, "5": 1, "6": 1, "7 to 30": 5}, "modes_that_carry_the_most_heat": [{"branch": 3, "at": "q = (0, 1/5, 1/9)", "equivalent_wavevectors": 4, "frequency_cm-1": 46, "speed_km_per_s": 6.3, "lifetime_ps": 16, "percent_of_heat": 2.4}, {"branch": 3, "at": "q = (1/11, 0, 0)", "equivalent_wavevectors": 2, "frequency_cm-1": 36, "speed_km_per_s": 6.7, "lifetime_ps": 25, "percent_of_heat": 1.9}, {"branch": 3, "at": "q = (1/11, 0, −1/9)", "equivalent_wavevectors": 2, "frequency_cm-1": 36, "speed_km_per_s": 6.5, "lifetime_ps": 22, "percent_of_heat": 1.8}, {"branch": 3, "at": "q = (0, 1/5, 0)", "equivalent_wavevectors": 2, "frequency_cm-1": 45, "speed_km_per_s": 6.5, "lifetime_ps": 17, "percent_of_heat": 1.7}, {"branch": 3, "at": "q = (1/11, 1/5, −1/9)", "equivalent_wavevectors": 4, "frequency_cm-1": 57, "speed_km_per_s": 6.3, "lifetime_ps": 9.8, "percent_of_heat": 1.4}, {"branch": 3, "at": "q = (1/11, 0, 1/9)", "equivalent_wavevectors": 2, "frequency_cm-1": 39, "speed_km_per_s": 6.1, "lifetime_ps": 24, "percent_of_heat": 1.4}, {"branch": 3, "at": "q = (1/11, 1/5, 0)", "equivalent_wavevectors": 4, "frequency_cm-1": 56, "speed_km_per_s": 6.4, "lifetime_ps": 9.0, "percent_of_heat": 1.3}, {"branch": 2, "at": "q = (1/11, 0, 0)", "equivalent_wavevectors": 2, "frequency_cm-1": 22, "speed_km_per_s": 4.1, "lifetime_ps": 44, "percent_of_heat": 1.3}], "heat_capacity_weighted_anharmonic_linewidth_percent_of_frequency": 2.5, "cubic_forces_at_classical_thermal_displacements_percent_of_harmonic": 21, "four_phonon_percent_of_heat_carrying_phonons_scattering": 8, "tunnelling_percent_of_conductivity": 5}, "ground_state": {"method": "r²SCAN+rVV10", "program": "dft", "energy_above_hull_meV_per_atom": 0, "magnetic_order": "antiferromagnetic"}, "notes_on_the_results": {"notes": ["The direction of the lowest principal value lies along the normal to a and b.", "The conductivity would be 11% higher without four-phonon scattering, and 3% lower in the relaxation-time approximation.", "Our own correction for the longest sound waves, which phono3py's mesh samples poorly, gives 10% of the conductivity.", "Tunnelling isn't calculated again for the mean values without four-phonon scattering, with one isotope of each element and in grains, but is held at 0.23 W/(m K).", "By the fitted force constants, the lowest optical mode at Γ is 117 cm⁻¹, with 75% of its kinetic energy on Ni and 24% on S (21% on S2); and the lowest mode of the waves that double the cell, at q = (0, 0, 1/2), is 27 cm⁻¹, moving the atoms mostly along b, with 50% of its kinetic energy on S (34% on S2 and 17% on S1), 33% on Ni and 16% on P. Under 40 cm⁻¹ the fit can be off by tens of cm⁻¹, and can hide a weak instability.", "A separate calculation of its harmonic spectrum, by frozen waves, found no imaginary mode at its own wavevectors."]}, "run_times": {"this_property": ["Drawing of randomly displaced supercells: 1 s on 4 vCPUs (Intel Xeon).", "r²SCAN+rVV10 single point, 74 runs (spin-polarised): from 21 s (60 atoms, 6 k-points) to 2.0 min (100 atoms, 12 k-points) on 16 vCPUs (AMD EPYC), summing to 60 min.", "PBEsol+U single point (20 atoms, 24 k-points, spin-polarised): 15 s on 4 vCPUs (AMD EPYC).", "PBEsol+U relaxation, 2 runs (20 atoms, spin-polarised): 16 s (96 k-points, 2 steps) and 22 s (24 k-points, 9 steps) on 16 vCPUs (AMD EPYC).", "PBEsol+U single point with band energies, 4 runs (20 atoms, 96 k-points, spin-polarised): from 11 s (bands at 15 k-points) to 24 s (bands at 76 k-points) on 16 vCPUs (AMD EPYC), summing to 75 s.", "PBEsol+U DFPT permittivity and Born charges with their ground state (20 atoms, 40 k-points, 192-point k-mesh for the field's response in a reduced basis, spin-polarised): 7.5 min on 16 vCPUs (AMD EPYC).", "phono3py and FourPhonon, phonon Boltzmann transport with three-phonon scattering and randomly sampled four-phonon processes, after a fit of force constants to given forces (10 atoms, 990 three-phonon q-points): 5.1 min on 16 vCPUs (Intel Xeon).", "Together these used 20 vCPU-hours."]}}